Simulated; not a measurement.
{"formula": "TiPd8Sn2", "space_group": "C2/m", "property": "orbital make-up of the electronic states", "method": {"name": "r²SCAN, with Löwdin's projections of the states", "program": "our DFT code", "known_error": "In our tests on 61 crystals, our DFT code and VASP agreed within 0.05 eV on a centre and 1 point on a share nine times in ten, but another choice of orbitals often changes a share by 10 to 60% of itself, and typically moves a centre by 0.1 eV, or by 0.3 for an early metal's d and 0.7 for a metal's p."}, "notes": ["Our DFT code projects the states on free atoms' orbitals, made orthogonal by Löwdin's method, and our own script averages over energy, so counts and shares are approximate.", "A shell's centre is the mean energy of the middle 80% of its filled states, over all its element's atoms, and its marks are the means around their 10% and 90% points. Its count includes its share of the bonds, so a formally empty shell has one too.", "Energies are from the Fermi level, and states are counted down to −12 eV, or −17 for Ti 3d, Sn 5s and Sn 5p. A shell may have gaps between its marks, so its centre is a mean and needn't be a level. Weight in a distant band can pull a mark far out, and the centre too.", "Densities of states are of both spins, and are converged to about 5%, except beside narrow peaks and in dips. Those at the Fermi level are averaged over about 0.1 eV, so beside a steep edge they take in its tail.", "The rest of the states lies in shells that aren't named, such as most elements' outer s, or in no orbital, as between the atoms. Most metals' empty p shells aren't projected on, so their neighbours' counts and shares take in part of that weight.", "These states are calculated without spin–orbit coupling, which would split Sn 5p."], "structure": {"cell": {"a": 14.23, "b": 4.098, "c": 6.433, "beta": 110.59}, "sites": [["Ti", "2a", 0, 0, 0], ["Pd", "4i", 0.0952, 0, 0.443], ["Pd", "4i", 0.1719, 0, 0.9196], ["Pd", "4i", 0.3532, 0, 0.7996], ["Pd", "4i", 0.4657, 0, 0.2585], ["Sn", "4i", 0.2924, 0, 0.3382]], "relaxed_in": "r²SCAN", "starting_structure": "a calculated one from the Alexandria database"}, "values": {"filled_shells": {"Ti 3d": {"electrons_per_atom": 2.6, "centre_eV": -2.31, "lower_mark_eV": -4.6, "upper_mark_eV": -0.2}, "Pd 4d": {"electrons_per_atom": 9.3, "centre_eV": -2.94, "lower_mark_eV": -4.7, "upper_mark_eV": -1.2}, "Sn 5s": {"electrons_per_atom": 1.4, "centre_eV": -7.98, "lower_mark_eV": -9.9, "upper_mark_eV": -1.8}, "Sn 5p": {"electrons_per_atom": 2.6, "centre_eV": -3.91, "lower_mark_eV": -6.1, "upper_mark_eV": -0.6}}, "states_at_the_fermi_level_per_eV_per_atom": 0.46, "mean_states_per_eV_per_atom_in_ranges_from_the_fermi_level": {"−1.5 to 0 eV": 0.9, "−0.3 to 0 eV": 0.58, "0 to 0.3 eV": 0.43, "0 to 1.5 eV": 0.52}, "shares_at_the_fermi_level_percent": {"Pd 4d": 38, "Ti 3d": 21, "Sn 5p": 17, "Sn 5s": 4, "the rest": 19}, "states_at_the_fermi_level_per_eV_per_atom_of_its_element": {"Ti 3d": 1.08, "Pd 4d": 0.24, "Sn 5s": 0.11, "Sn 5p": 0.44}}, "ground_state": {"method": "r²SCAN", "program": "our DFT code", "energy_above_hull_meV_per_atom": 70, "magnetic_order": "none"}, "notes_on_the_results": {"notes": ["Within 1.5 eV of the Fermi level the density of states, per eV and atom and averaged over about 0.1 eV, is highest (1.57) at the lower end of that range. Within 1.5 eV of the Fermi level it is lowest (0.32) at +0.60 eV."]}, "run_times": {"this_property": ["Our DFT code, r²SCAN single point with density of states (11 atoms, 486 k-points, 3,179-point k-mesh for the density of states): 1.9 min on 16 vCPUs (Intel Xeon)."]}}